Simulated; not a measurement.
{"material": "amorphous Si₀.₉La₀.₁O₁.₄₂N₀.₃₅ on GaAs", "family": "amorphous insulators on silicon, germanium and other cubic channels", "design": {"channel": "GaAs", "host": "Si", "guest": "La", "share": 0.1, "nitrogen": 0.2}, "what": "one cell of amorphous Si₀.₉La₀.₁O₁.₄₂N₀.₃₅", "formula": "La4N14O57Si36", "method": "Quenched from the melt with the learned potential PET-MAD, which also gave the vibrations, and relaxed with its cell in r²SCAN (our DFT code). The gap with vibrations is from one snapshot, so its difference from the gap at rest is noisy. A gap is at Γ. It passes over one filled level for every 20 anions, and up to as many empty ones that are spread over fewer than ten atoms. The optical permittivity is from r²SCAN in VASP.", "check_against_measurements": {"summary": "This method failed its check, against internal photoemission from one group on 12 channels and photoemission from seven groups on silicon. Between channels, a change in the insulator's conduction edge over the channel's valence edge was 0.68 eV off (root mean square), where 0.5 was allowed and predicting no change gives 0.70. A change of insulator was 0.69 eV off for electrons, against 0.64, and 0.87 for holes, against 0.92. Without silica, both were about twice as far off as predicting no change. Against internal photoemission, the conduction edges of insulators other than silica lay 0.5 eV too low on silicon, on average, and 0.5 eV too high on germanium. Barriers for holes were 0.7 eV too high on average, and Al₂O₃'s and HfO₂'s on silicon 0.9 to 2.3 eV too high. Nine of the alloy channels weren't compared, SiGe among them. The channel's gap, which the barrier for electrons subtracts, is unchecked, as are the density, the permittivity and the bonds.", "properties": {}}, "caveats": ["By our own rule, a cell is partly crystallised if its cations' strongest Bragg peak is over half a perfect crystal's. Glassy ones have 0.15 to 0.4 of it, and some lie between.", "The hybrid's gaps of these glasses can miss those of real films by about 2 eV either way. Silica's is 9.9 eV against a measured 8.9 (Afanas'ev and Stesmans, 2000)."], "quench_ps": 13.8, "partly_crystallised": false, "density_g_cm3": 2.772, "optical_permittivity_zz": 2.584, "gap_ev": {"r2scan": 4.446, "hse06": 5.541, "dielectric_dependent_pbe0": 7.526, "dielectric_dependent_pbe0_with_vibrations": 7.273}, "cations": {"La": {"anions_around": 6.75, "median_bond_angstrom": 2.622}, "Si": {"anions_around": 4.0, "median_bond_angstrom": 1.639}}, "largest_force_left_ev_angstrom": 0.062, "structure_from_learned_potential": {"lattice_angstrom": [[11.705, 0.0, 0.0], [0.0, 11.705, 0.0], [0.0, 0.0, 11.705]], "sites_fractional": [["O", 0.7954, 0.7478, 0.7083], ["La", 0.7739, 0.3822, 0.8513], ["O", 0.9899, 0.9382, 0.239], ["N", 0.176, 0.6375, 0.4411], ["Si", 0.111, 0.3691, 0.7314], ["O", 0.6361, 0.3632, 0.5838], ["Si", 0.6275, 0.2596, 0.2441], ["O", 0.6511, 0.8594, 0.5801], ["O", 0.2456, 0.8846, 0.1138], ["Si", 0.3382, 0.2228, 0.7162], ["O", 0.8959, 0.5925, 0.5492], ["Si", 0.5, 0.3056, 0.8977], ["O", 0.5808, 0.7648, 0.7708], ["Si", 0.0734, 0.377, 0.1906], ["O", 0.2447, 0.4894, 0.0295], ["O", 0.4699, 0.3829, 0.0106], ["O", 0.2746, 0.8008, 0.5594], ["Si", 0.4578, 0.8246, 0.3034], ["La", 0.093, 0.7838, 0.9058], ["O", 0.1918, 0.9145, 0.7257], ["O", 0.9525, 0.8883, 0.7678], ["La", 0.7283, 0.0761, 0.9871], ["Si", 0.6864, 0.8355, 0.7144], ["O", 0.3743, 0.4994, 0.1979], ["Si", 0.182, 0.152, 0.2577], ["O", 0.2325, 0.6747, 0.1417], ["N", 0.9441, 0.3273, 0.2398], ["O", 0.439, 0.2685, 0.6338], ["Si", 0.2149, 0.0322, 0.8002], ["Si", 0.0013, 0.0154, 0.1204], ["O", 0.4456, 0.8284, 0.9346], ["O", 0.3107, 0.9925, 0.5005], ["Si", 0.9359, 0.3475, 0.3882], ["N", 0.4342, 0.9649, 0.2913], ["O", 0.2232, 0.3019, 0.688], ["Si", 0.8684, 0.2523, 0.13], ["O", 0.9213, 0.0201, 0.442], ["Si", 0.0299, 0.9776, 0.364], ["N", 0.0258, 0.6786, 0.7239], ["Si", 0.6694, 0.8441, 0.4463], ["O", 0.5741, 0.5509, 0.1155], ["Si", 0.9067, 0.1305, 0.527], ["Si", 0.4803, 0.0352, 0.1692], ["N", 0.1429, 0.082, 0.1325], ["O", 0.1106, 0.1175, 0.8285], ["O", 0.8589, 0.2941, 0.9975], ["N", 0.308, 0.0837, 0.7056], ["Si", 0.893, 0.7017, 0.4623], ["Si", 0.3783, 0.0529, 0.3984], ["O", 0.9398, 0.8053, 0.5458], ["O", 0.171, 0.2865, 0.2325], ["O", 0.3713, 0.0769, 0.0944], ["O", 0.6754, 0.973, 0.389], ["Si", 0.2499, 0.0153, 0.0639], ["O", 0.7716, 0.7553, 0.4158], ["O", 0.8105, 0.3835, 0.4377], ["O", 0.1447, 0.4322, 0.8472], ["N", 0.129, 0.5062, 0.2358], ["O", 0.8824, 0.4866, 0.7443], ["O", 0.3081, 0.1424, 0.3198], ["N", 0.4494, 0.7757, 0.1651], ["O", 0.5359, 0.3597, 0.2277], ["O", 0.0814, 0.4713, 0.6413], ["Si", 0.4856, 0.446, 0.1333], ["O", 0.9732, 0.2382, 0.4682], ["O", 0.6056, 0.221, 0.9261], ["Si", 0.5301, 0.8206, 0.0461], ["Si", 0.2478, 0.538, 0.1578], ["Si", 0.4464, 0.7913, 0.7973], ["N", 0.7278, 0.9601, 0.778], ["O", 0.439, 0.4933, 0.6178], ["O", 0.4179, 0.8907, 0.7028], ["O", 0.0605, 0.6065, 0.9688], ["O", 0.0092, 0.9256, 0.0152], ["O", 0.5535, 0.7839, 0.3901], ["Si", 0.5139, 0.3852, 0.6509], ["Si", 0.9305, 0.7768, 0.6833], ["Si", 0.2072, 0.776, 0.4391], ["Si", 0.0776, 0.5672, 0.3622], ["O", 0.9979, 0.2896, 0.7513], ["N", 0.6527, 0.7546, 0.0272], ["O", 0.5583, 0.9567, 0.081], ["O", 0.7336, 0.2793, 0.1622], ["N", 0.663, 0.2277, 0.3816], ["N", 0.9449, 0.0802, 0.6575], ["O", 0.9673, 0.6583, 0.3524], ["O", 0.7351, 0.5374, 0.9576], ["O", 0.8894, 0.1008, 0.854], ["O", 0.3147, 0.7849, 0.3258], ["Si", 0.6581, 0.6176, 0.0296], ["Si", 0.3053, 0.781, 0.1763], ["La", 0.2722, 0.5965, 0.6361], ["Si", 0.9925, 0.1546, 0.7721], ["N", 0.575, 0.1246, 0.2261], ["O", 0.0577, 0.3864, 0.0526], ["O", 0.5515, 0.3868, 0.7907], ["O", 0.351, 0.6934, 0.784], ["N", 0.8914, 0.1095, 0.1186], ["O", 0.4951, 0.1007, 0.4546], ["Si", 0.8619, 0.9974, 0.7548], ["Si", 0.9669, 0.5583, 0.6669], ["O", 0.1037, 0.0944, 0.3552], ["O", 0.3814, 0.252, 0.848], ["Si", 0.7187, 0.2958, 0.4947], ["Si", 0.6065, 0.0933, 0.3714], ["Si", 0.118, 0.4837, 0.972], ["Si", 0.3058, 0.9361, 0.6323], ["O", 0.026, 0.448, 0.4162], ["O", 0.7812, 0.1874, 0.5583], ["O", 0.1159, 0.8754, 0.4084], ["O", 0.2476, 0.9891, 0.9281]]}, "structure_after_r2scan": {"lattice_angstrom": [[11.714, 0.243, 0.04], [0.243, 11.925, -0.055], [0.04, -0.055, 11.474]], "sites_fractional": [["O", 0.8031, 0.7568, 0.7108], ["La", 0.7769, 0.3813, 0.8446], ["O", 0.9912, 0.9428, 0.2388], ["N", 0.1714, 0.6395, 0.4392], ["Si", 0.1097, 0.3693, 0.729], ["O", 0.6266, 0.3627, 0.5758], ["Si", 0.6252, 0.2528, 0.2387], ["O", 0.6568, 0.8733, 0.5837], ["O", 0.2458, 0.8795, 0.1139], ["Si", 0.3383, 0.2181, 0.7178], ["O", 0.8949, 0.5978, 0.5498], ["Si", 0.4991, 0.3039, 0.8984], ["O", 0.5906, 0.7751, 0.7733], ["Si", 0.072, 0.3778, 0.188], ["O", 0.246, 0.4957, 0.0257], ["O", 0.4689, 0.3848, 0.0113], ["O", 0.2742, 0.7986, 0.5591], ["Si", 0.4564, 0.8254, 0.3067], ["La", 0.0896, 0.7849, 0.9109], ["O", 0.1895, 0.9218, 0.7188], ["O", 0.9598, 0.8928, 0.7618], ["La", 0.7279, 0.0759, 0.993], ["Si", 0.6935, 0.846, 0.7189], ["O", 0.3713, 0.4987, 0.2024], ["Si", 0.1795, 0.1505, 0.2586], ["O", 0.231, 0.6746, 0.1503], ["N", 0.941, 0.3335, 0.2351], ["O", 0.4376, 0.2624, 0.6328], ["Si", 0.2149, 0.0331, 0.7996], ["Si", 0.0025, 0.02, 0.1203], ["O", 0.4463, 0.8243, 0.9363], ["O", 0.3142, 0.988, 0.4984], ["Si", 0.9322, 0.3524, 0.3866], ["N", 0.4366, 0.9639, 0.2899], ["O", 0.2203, 0.2952, 0.6873], ["Si", 0.8685, 0.2559, 0.1265], ["O", 0.9207, 0.0279, 0.4439], ["Si", 0.0305, 0.9808, 0.366], ["N", 0.0307, 0.6793, 0.7205], ["Si", 0.6673, 0.8479, 0.448], ["O", 0.5712, 0.5454, 0.1246], ["Si", 0.9094, 0.139, 0.5286], ["Si", 0.482, 0.0288, 0.1653], ["N", 0.1431, 0.0795, 0.1321], ["O", 0.1128, 0.1221, 0.8344], ["O", 0.8668, 0.2988, 0.9933], ["N", 0.3115, 0.0818, 0.7085], ["Si", 0.8905, 0.7031, 0.4597], ["Si", 0.3794, 0.0523, 0.3981], ["O", 0.9402, 0.8056, 0.5394], ["O", 0.1651, 0.2827, 0.2331], ["O", 0.3717, 0.0661, 0.0882], ["O", 0.6751, 0.9698, 0.3825], ["Si", 0.2504, 0.0078, 0.0632], ["O", 0.7677, 0.7555, 0.4146], ["O", 0.8018, 0.3824, 0.4322], ["O", 0.147, 0.4389, 0.8412], ["N", 0.1275, 0.5036, 0.2346], ["O", 0.8847, 0.4961, 0.7503], ["O", 0.3059, 0.1408, 0.3199], ["N", 0.4508, 0.772, 0.1677], ["O", 0.5324, 0.3543, 0.2308], ["O", 0.0778, 0.4687, 0.6366], ["Si", 0.4844, 0.4441, 0.1375], ["O", 0.972, 0.2443, 0.4679], ["O", 0.6049, 0.2183, 0.929], ["Si", 0.533, 0.8126, 0.047], ["Si", 0.2457, 0.5386, 0.1588], ["Si", 0.4531, 0.79, 0.7957], ["N", 0.7364, 0.967, 0.7839], ["O", 0.4265, 0.4841, 0.6176], ["O", 0.4179, 0.8861, 0.701], ["O", 0.059, 0.6104, 0.9707], ["O", 0.0074, 0.9309, 0.0128], ["O", 0.5491, 0.7896, 0.4012], ["Si", 0.506, 0.378, 0.6488], ["Si", 0.9363, 0.7809, 0.68], ["Si", 0.2043, 0.7744, 0.4395], ["Si", 0.0742, 0.5671, 0.3619], ["O", 0.9979, 0.2939, 0.7571], ["N", 0.6543, 0.7404, 0.0309], ["O", 0.5636, 0.9453, 0.0816], ["O", 0.7296, 0.2748, 0.154], ["N", 0.6646, 0.2194, 0.3772], ["N", 0.9494, 0.0891, 0.6604], ["O", 0.9635, 0.6581, 0.3465], ["O", 0.7356, 0.521, 0.9694], ["O", 0.8925, 0.1041, 0.8593], ["O", 0.3148, 0.7868, 0.3291], ["Si", 0.6578, 0.6063, 0.0387], ["Si", 0.3068, 0.7764, 0.1775], ["La", 0.2679, 0.5982, 0.6402], ["Si", 0.9936, 0.1606, 0.7789], ["N", 0.5735, 0.121, 0.2184], ["O", 0.0639, 0.3895, 0.0472], ["O", 0.5487, 0.3804, 0.7888], ["O", 0.366, 0.6905, 0.7795], ["N", 0.8917, 0.1148, 0.1205], ["O", 0.4946, 0.1009, 0.4525], ["Si", 0.869, 0.0039, 0.7561], ["Si", 0.9674, 0.5619, 0.6684], ["O", 0.1039, 0.0931, 0.3579], ["O", 0.3815, 0.252, 0.8508], ["Si", 0.7147, 0.2945, 0.4891], ["Si", 0.6065, 0.0906, 0.3675], ["Si", 0.1189, 0.4882, 0.9699], ["Si", 0.3059, 0.9322, 0.63], ["O", 0.0182, 0.4518, 0.4138], ["O", 0.7822, 0.1954, 0.562], ["O", 0.1152, 0.8775, 0.4106], ["O", 0.244, 0.9788, 0.9259]]}, "run_times": ["r²SCAN and HSE06 on the channel's crystal in our DFT code (8 atoms): 46 s on 16 vCPUs (Intel Xeon).", "melt, quench and vibrations of the glass with PET-MAD, 6 runs (111 atoms): 949 to 2,438 s each on 4 vCPUs (AMD EPYC, Intel Xeon).", "r²SCAN relaxation of the glass in our DFT code, 6 runs (111 atoms): 104 to 341 s each on 16 vCPUs (AMD EPYC, Intel Xeon).", "levels of the glass in our DFT code, once with HSE06 and twice with dielectric-dependent PBE0, 6 runs (111 atoms): 205 to 1,278 s each on 16 vCPUs (AMD EPYC, Intel Xeon).", "melt and quench of the insulator on the channel with PET-MAD, 10 runs (246 atoms): 539 to 1,378 s each on 16 vCPUs (AMD EPYC, Intel Xeon).", "r²SCAN relaxation of the stack in our DFT code, 10 runs (246 atoms): 223 to 538 s each on 16 vCPUs (AMD EPYC, Intel Xeon)."]}